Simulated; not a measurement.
{"formula": "TlPaBr6", "space_group": "C2/m", "property": "refractive index and optical absorption", "method": {"name": "r²SCAN+rVV10 by independent particles, moved to HSE06's gap, without excitons, local fields, phonons or spin–orbit coupling", "program": "dft", "known_error": "In our tests on 54 crystals with direct gaps over 1.2 eV, it missed the refractive index measured below the gap by 3% on average, while Abbe numbers were about a quarter too high, and absorption near the edge was often only half the measured."}, "notes": ["Local fields would lower the index and the absorption most for light polarised perpendicular to its layers. In our tests on four layered semiconductors, that index less the one within the layers was 0.2 to 0.6 too high, so a large birefringence may be half the real one, and a small one many times too small or of the wrong sign. If p, d or f levels of Tl and Pa form a band edge, spin–orbit coupling mixes them, which can brighten a weak or forbidden transition, though not one that parity forbids, and can shrink the spread between polarisations. r²SCAN+rVV10 misplaces the f levels of Pa, so the transitions from or to them are unreliable.", "The onsets share the error of HSE06's gap. In our three tests on gaps that end in an empty f level, HSE06 without spin–orbit coupling lay 0 to 1.1 eV above the measured optical gap.", "In our tests on five halides of Tl or Pb, HSE06's gap with the coupling was 0.4 to 1.0 eV narrower than the measured one.", "Coordinates of k are in the reciprocal axes of the conventional cell.", "The remaining notes are on the crystal's structure and ground state.", "Few compounds of Pa have been made, so a missing competing phase is likelier than usual.", "Where empty 5f levels set the gap, that in r²SCAN+rVV10 can be far narrower than a hybrid functional's, and we haven't tested it against measurement.", "With spin–orbit coupling a gap in r²SCAN+rVV10 is usually too narrow, so it needn't be nearer the real one than the gap without."], "caution": "Some of these results are doubtful; see the notes after them.", "structure": {"cell": {"a": 7.941, "b": 11.09, "c": 6.864, "beta": 104.37}, "sites": [["Tl", "2a", 0, 0, 0], ["Pa", "2d", 0, 0.5, 0.5], ["Br", "4i", 0.2228, 0, 0.6603], ["Br", "8j", 0.1561, 0.3286, 0.7654]], "relaxed_in": "r²SCAN+rVV10", "starting_structure": "a calculated one from the Alexandria database"}, "values": {"refractive_index_at_long_wavelengths": 1.98, "electronic_permittivity": 3.92, "refractive_index_at_589_nm": 2.06, "refractive_index_at_589_nm_by_polarisation": {"along b": 2.02, "nearly perpendicular to the ab plane": 2.05, "at 6° from a": 2.11}, "birefringence_at_long_wavelengths": 0.078, "birefringence_at_589_nm": 0.094, "abbe_number": 16, "onset_of_direct_absorption_at_1_per_μm_eV": 3.57, "onset_above_band_gap_eV": 0.25, "onset_of_direct_absorption_at_10_per_μm_eV": 3.75, "direct_absorption_at_589_nm_per_μm": 0, "efficiency_of_an_ideal_solar_cell_0.5_μm_thick_by_direct_absorption_percent": 1.0}, "ground_state": {"method": "r²SCAN+rVV10", "program": "dft", "energy_above_hull_meV_per_atom": 0, "magnetic_order": "none"}, "notes_on_the_results": {"notes": ["Every transition is moved up by 1.18 eV, which makes the least direct gap 3.39 eV, as in HSE06. The band gap in HSE06 is 3.33 eV, and without phonons nothing is absorbed between the two.", "The transition across r²SCAN+rVV10's least direct gap, at the zone-boundary point k = (0, 0, 0.5), is forbidden or nearly so: its Kane energy 2|p|²/m is under 0.01 eV. The first transition at that point whose mean Kane energy is 1 eV or more lies 2.33 eV higher.", "Some polarisation reaches 1 per μm at 3.55 eV, and at 3.65 eV all of them do, a spread of 0.10 eV. The first polarisation lies at 4° from a and the last nearly perpendicular to the ab plane, 88° apart.", "Up to 10 eV, the mean ε₂, smoothed by 0.1 eV, has peaks of 3.2 at 4.2 eV and 7.4 at 6.9 eV.", "Spin–orbit coupling, which is left out, narrows the least direct gap by 0.24 eV, and may move the onsets by as much.", "The remaining notes are on the crystal's structure and ground state.", "The crystal's relaxation moved far from the starting structure."]}, "run_times": {"this_property": ["HSE06 single point with band energies (8 atoms, 36 k-points, bands at 4 k-points): 57 s on 16 vCPUs (Intel Xeon).", "r²SCAN+rVV10 single point with independent-particle optics (8 atoms, 63 k-points, 96 bands, k·p interpolation between the k-points): 73 s on 4 vCPUs (Intel Xeon).", "r²SCAN+rVV10 single point with independent-particle optics (8 atoms, 63 k-points, 1 k-point for the optics, 30 empty bands): 40 s on 4 vCPUs (Intel Xeon).", "Together these used 23 vCPU-minutes."]}}